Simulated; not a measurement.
{"formula": "PbHfF6", "space_group": "Cmme", "property": "relaxed structure and formation energy", "method": {"name": "r²SCAN", "program": "dft", "known_error": "On oxides and halides in our tests, it missed measured formation enthalpies by 0.07 eV per atom and volumes by 1% on average. Its competing phases and elements may have used any of our builds. Put on one zero, their energies agreed within 0.13 meV per atom in nine of ten, but about one magnetic run in fifty ended in another state."}, "notes": ["A learned potential took the relaxation's first steps, and DFT finished it. No distortion of lower symmetry was looked for, except any that an order of spins or orbitals brings, so the crystal may be unstable against one.", "The values with spin–orbit coupling rest on a further run, with no atom moved. All the others leave it out. In our tests on four compounds of Pb, formation energies lay 0.12 eV per atom below measured enthalpies on average without the coupling, and 0.03 below with it.", "The hull is built from a list of measured and predicted phases of these elements, in the same method. Most of those were relaxed by a learned potential and then loosely by DFT, which in a few left the potential's cell as it was.", "In our tests the cohesive energies of 22 transition metals missed by 0.4 eV per atom on average, and a compound carries its elements' errors in proportion.", "Without spin–orbit coupling, which lowers free atoms of Tl, Pb, Bi and Po, the cohesive energy is too high.", "A label such as F1 counts that element's sites, in the structure's order.", "The formation energy is relative to fcc Pb, hcp Hf and F₂ molecules.", "The gap of a halide in r²SCAN is typically 25 to 35% too narrow, by our tests.", "With spin–orbit coupling a gap in r²SCAN is usually too narrow, so it needn't be nearer the real one than the gap without."], "structure": {"cell": {"a": 7.497, "b": 11.19, "c": 5.331}, "sites": [["Pb", "4g", 0, 0.25, 0.4684], ["Hf", "4a", 0.25, 0, 0], ["F", "8m", 0, 0.0698, 0.16], ["F", "16o", 0.1874, 0.1276, 0.7448]], "relaxed_in": "r²SCAN", "before_relaxation": {"source": "a guess, made by putting other elements into another crystal's structure, and relaxing or resizing it with learned potentials", "space_group": "Cmme", "cell": {"a": 7.508, "b": 11.202, "c": 5.318}, "sites": [["Pb", "4g", 0, 0.25, 0.4664], ["Hf", "4a", 0.25, 0, 0], ["F", "8m", 0, 0.0701, 0.1599], ["F", "16o", 0.1875, 0.1276, 0.7445]]}}, "values": {"formation_energy_eV_per_atom": -3.545, "energy_above_hull_meV_per_atom": 0, "cohesive_energy_eV_per_atom": 5.35, "band_gap_eV": 5.71, "gap_is_direct": true, "least_direct_gap_eV": 5.71, "density_g_per_cm3": 7.42, "volume_Å3_per_atom": 13.98, "magnetic_order": "none", "formation_energy_with_spin_orbit_eV_per_atom": -3.492, "band_gap_with_spin_orbit_eV": 5.12, "least_direct_gap_with_spin_orbit_eV": 5.22, "dimensions_of_bonding": 3, "is_polar": false, "nearest_neighbours_Å": {"Hf–F": 2.03, "Pb–F": 2.45}, "neighbours": {"Pb": "10 F (4 at 2.45, 2 at 2.60 and 4 at 2.94 Å)", "Hf": "8 F (4 at 2.03 and 4 at 2.20 Å)", "F1": "2 Hf at 2.20 Å (117° apart) and 1 Pb at 2.60 Å", "F2": "1 Hf at 2.03 Å and 2 Pb at 2.45 and 2.94 Å"}, "shortest_distances_of_other_pairs_Å": {"Hf–Hf": 3.75, "Pb–Pb": 3.76}, "lowest_mixture_of_other_formulas": [{"formula": "Pb2HfF8", "space_group": "Pnma", "share_of_atoms": 0.688, "formation_energy_eV_per_atom": -3.283, "structure_is_by_analogy": true}, {"formula": "HfF4", "space_group": "P4_2/m", "share_of_atoms": 0.312, "formation_energy_eV_per_atom": -4.076, "structure_is_by_analogy": true}], "energy_above_that_mixture_meV_per_atom": -14}, "notes_on_the_results": {"notes": ["Through its 10 F, Pb shares faces with 2 Pb, edges with 4 Hf, and corners with 4 Hf. Through its 8 F, Hf shares edges with 4 Pb and 2 Hf, and corners with 4 Pb.", "The HfF₄ in the mixture lies 6 meV per atom below a measured form, which is in space group C2/c (COD 1539700).", "Another structure of this formula, one from OQMD in space group Fm-3m, lies 61 meV per atom above the crystal.", "The relaxed crystal is itself among the listed phases, one built by analogy with a form of PbZrF₆.", "No moments survive from a start with parallel spins.", "The band gap is direct, at the zone-boundary point k = (0, 1, 0). Here k is in the reciprocal axes of the conventional cell."]}, "run_times": {"relaxation_and_ground_state": ["The learned potential PET-MAD, first guess at the structure, which DFT may not use (16 atoms): 10 s on 4 vCPUs (AMD EPYC).", "r²SCAN single point, 2 runs (16 atoms): 9 s (36 k-points) and 13 s (54 k-points, spin-polarised) on 4 vCPUs (AMD EPYC).", "r²SCAN relaxation (16 atoms, 54 k-points, 7 steps): 24 s on 4 vCPUs (AMD EPYC).", "r²SCAN relaxation (16 atoms, 192 k-points, 2 steps): 7 s on 16 vCPUs (AMD EPYC).", "r²SCAN single point with band energies (16 atoms, 54 k-points, bands at 70 k-points): 7 s on 16 vCPUs (AMD EPYC).", "r²SCAN single point with band energies (16 atoms, 54 k-points, bands at 4 k-points): 11 s on 4 vCPUs (AMD EPYC).", "r²SCAN+SOC single point with band energies, 2 runs (16 atoms, 36 k-points): 10 s (bands at 11 k-points) and 11 s (with a search for the band edges over many further k-points) on 16 vCPUs (AMD EPYC).", "Together these used 14 vCPU-minutes."]}}